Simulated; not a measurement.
{"material": "Al(111) on SiO₂(101) (α-cristobalite structure)", "family": "metal films on ceramics with which they would react", "design": {"metal": "Al(111)", "substrate": "cristobalite-SiO2(101)"}, "interface": "Al(111) on SiO₂(101) (α-cristobalite structure)", "metal_structure": "fcc", "model": "A clean film on a clean face, at 0 K. It is strained to a common cell with at least six of its atoms to a layer, and never to a smaller one or a multiple of that, even where the two lattices match, so it usually meets the face at many different sites. The work of adhesion is the work to part them, or twice the metal's surface energy if that is less. The contact angle follows from it by the Young–Dupré equation.", "method": "r²SCAN+rVV10 with PAW, in the DFT code. The learned potential PET-MAD searched for the face's reconstruction and the film's placing, and DFT relaxed the lowest that it found, with the ceramic's lower half held and the film's outer layers rigid. There is no dipole correction. The search had left different reconstructions on the slab's top and its underside, and the film was laid on each. The first is the top's, and the second is the underside's, copied to the top. The work is counted from the more stable interface, which is the second, to the lower of the two bare slabs and of the two free films. The structures, the distances and the work before the sides relax are that interface's. The ceramic's surface energy is that of a slab with the lower of those two reconstructions on both sides, by r²SCAN+rVV10, with its own PAW datasets and a smooth cutoff centred on 540 eV. Each material's crystal, the ceramic's surface energy and the metal's were calculated once beforehand, and aren't among this design's timed runs. The crystals are from the DFT code, and a surface energy whose method isn't given above is from the DFT code.", "check_against_measurements": {"summary": "This method failed its check. On 45 pairs that would react, changes in the work of adhesion were 1.3 J/m² from those of liquid drops, mostly read at second hand, where 0.45 was allowed and predicting none gives 0.94. Under half of the large changes had the right sign. The drops' works were divided by 0.78, for temperature. A real drop lies on the products of its reaction, while this film lies on the unreacted crystal. The angle was not scored, and the height and any barrier are unchecked.", "properties": {}}, "caution": "Some of these results are doubtful; see the notes after them.", "work_of_adhesion_J_per_m2": null, "work_to_part_J_per_m2": null, "work_to_part_before_sides_relax_J_per_m2": null, "work_to_part_by_PET_MAD_J_per_m2": null, "given_back_as_sides_relax_J_per_m2": null, "contact_angle_degrees": null, "metal_surface_energy_J_per_m2": 1.03, "ceramic_surface_energy_mean_of_both_faces_J_per_m2": 0.78, "first_layer_above_highest_ceramic_atom_angstrom": null, "first_layer_to_nearest_ceramic_atom": null, "in_the_top_angstrom_of_a_cell_of_the_bare_face": "1 O, for the reconstruction under the film", "area_angstrom2": 40.8, "film_principal_strains": [0.0022, -0.015], "angle_as_laid_between_film_shortest_in_plane_bond_and_face_shortest_repeat_degrees": 29.6, "k_mesh": [5, 3, 1], "electron_barrier_with_HSE06_edges_eV": null, "ceramic_HSE06_gap_on_its_mesh_eV": 7.63, "barrier_range_over_the_middle_atoms_eV": null, "barrier_definition": "The bulk's HSE06 conduction edge, lined up on the electrostatic potential at the slab's middle atoms, less the slab's r²SCAN+rVV10 Fermi level. The range is the span of those atoms' line-ups. That span is between single sites of a thin, relaxed slab, and isn't the mean's error. In 173 test designs the innermost atoms alone moved the mean by at most about 0.25 eV.", "crystals": ["SiO₂ is indexed in P41212, with a = 4.897 Å, c = 6.746 Å, as DFT relaxed it. It started from the Crystallography Open Database's entry 9009686, which PET-MAD relaxed first."], "structure_relaxed_by_PET_MAD": {"cell_angstrom": [[0.0, 4.897, 0.0], [-8.336, 0.0, 0.0], [0.0, 0.0, 36.085]], "elements": ["O", "O", "Si", "O", "Si", "O", "O", "Si", "O", "Si", "O", "O", "O", "O", "Si", "O", "Si", "O", "O", "Si", "O", "Si", "O", "O", "O", "O", "Si", "O", "Si", "O", "O", "Si", "O", "Si", "O", "O", "O", "O", "Si", "O", "Si", "O", "O", "Si", "O", "Si", "O", "O", "Al", "Al", "Al", "Al", "Al", "Al", "Al", "Al", "Al", "Al", "Al", "Al", "Al", "Al", "Al", "Al", "Al", "Al", "Al", "Al", "Al", "Al", "Al", "Al"], "positions_angstrom": [[-5.527, 2.805, 5.5], [-7.74, 1.498, 6.55], [-0.417, 0.959, 7.697], [-0.844, 4.324, 7.425], [-4.929, 3.761, 6.72], [-5.401, 0.38, 6.678], [-5.673, 2.808, 7.857], [-6.161, 1.785, 6.639], [-1.748, 1.863, 7.692], [-2.122, 3.423, 7.845], [-3.333, 3.756, 6.838], [-7.99, 1.087, 9.103], [-2.543, 3.732, 9.364], [-5.753, 1.016, 10.438], [-7.338, 0.741, 10.53], [-7.6, 4.087, 10.88], [-2.906, 3.867, 10.928], [-3.278, 0.513, 11.217], [-4.184, 2.96, 11.312], [-4.594, 1.408, 11.488], [-8.035, 1.65, 11.67], [-0.061, 3.191, 11.965], [-1.648, 3.438, 11.833], [-5.125, 1.157, 13.006], [-7.965, 3.582, 13.478], [-3.127, 0.997, 14.737], [-4.704, 0.767, 14.496], [-5.052, 4.114, 14.799], [-0.191, 3.872, 14.951], [-0.579, 0.53, 15.15], [-1.503, 2.987, 15.296], [-1.838, 1.437, 15.572], [-5.529, 1.652, 15.579], [-5.784, 3.206, 15.905], [-7.361, 3.501, 16.013], [-2.108, 1.291, 17.177], [-5.17, 3.548, 17.371], [-1.505, 1.24, 19.754], [-2.656, 0.957, 18.633], [-3.049, 4.3, 18.781], [-6.946, 4.166, 19.88], [-7.491, 0.322, 18.738], [-7.759, 2.79, 19.928], [-8.256, 1.285, 19.829], [-3.944, 1.859, 19.012], [-4.373, 3.39, 18.738], [-5.379, 3.897, 19.933], [-7.582, 0.315, 21.068], [-0.615, 7.676, 23.643], [0.754, 5.23, 23.048], [-3.409, 7.677, 23.696], [-2.001, 5.223, 23.649], [-6.211, 7.687, 23.647], [-4.826, 5.234, 23.657], [-0.606, 4.436, 25.95], [0.764, 6.861, 25.932], [-3.401, 4.423, 25.982], [-2.005, 6.868, 25.967], [-6.198, 4.432, 25.956], [-4.801, 6.866, 25.969], [-0.63, 6.041, 28.282], [0.76, 3.592, 28.282], [-3.408, 6.041, 28.282], [-2.019, 3.592, 28.282], [-6.187, 6.041, 28.282], [-4.797, 3.592, 28.282], [-0.629, 7.673, 30.585], [0.76, 5.224, 30.585], [-3.408, 7.673, 30.585], [-2.019, 5.224, 30.585], [-6.187, 7.673, 30.585], [-4.797, 5.224, 30.585]]}, "structure_relaxed_by_DFT": {"cell_angstrom": [[0.0, 4.897, 0.0], [-8.336, 0.0, 0.0], [0.0, 0.0, 36.085]], "elements": ["O", "O", "Si", "O", "Si", "O", "O", "Si", "O", "Si", "O", "O", "O", "O", "Si", "O", "Si", "O", "O", "Si", "O", "Si", "O", "O", "O", "O", "Si", "O", "Si", "O", "O", "Si", "O", "Si", "O", "O", "O", "O", "Si", "O", "Si", "O", "O", "Si", "O", "Si", "O", "O", "Al", "Al", "Al", "Al", "Al", "Al", "Al", "Al", "Al", "Al", "Al", "Al", "Al", "Al", "Al", "Al", "Al", "Al", "Al", "Al", "Al", "Al", "Al", "Al"], "positions_angstrom": [[-5.527, 2.805, 5.5], [-7.74, 1.498, 6.55], [-0.417, 0.959, 7.697], [-0.844, 4.324, 7.425], [-4.929, 3.761, 6.72], [-5.401, 0.38, 6.678], [-5.673, 2.808, 7.857], [-6.161, 1.785, 6.639], [-1.748, 1.863, 7.692], [-2.122, 3.423, 7.845], [-3.333, 3.756, 6.838], [-7.99, 1.087, 9.103], [-2.543, 3.732, 9.364], [-5.753, 1.016, 10.438], [-7.338, 0.741, 10.53], [-7.6, 4.087, 10.88], [-2.906, 3.867, 10.928], [-3.278, 0.513, 11.217], [-4.184, 2.96, 11.312], [-4.594, 1.408, 11.488], [-8.035, 1.65, 11.67], [-0.061, 3.191, 11.965], [-1.648, 3.438, 11.833], [-5.146, 1.143, 12.984], [-7.953, 3.58, 13.464], [-3.096, 1.022, 14.622], [-4.681, 0.76, 14.478], [-5.01, 4.104, 14.773], [-0.165, 3.869, 14.955], [-0.57, 0.524, 15.12], [-1.473, 2.977, 15.285], [-1.839, 1.426, 15.544], [-5.498, 1.648, 15.55], [-5.735, 3.203, 15.906], [-7.314, 3.507, 15.985], [-2.19, 1.248, 17.104], [-5.093, 3.527, 17.341], [-1.444, 1.271, 19.64], [-2.641, 0.933, 18.617], [-2.997, 4.265, 18.754], [-6.919, 4.194, 19.845], [-7.428, 0.344, 18.668], [-7.71, 2.813, 19.761], [-8.194, 1.303, 19.773], [-3.932, 1.83, 19.001], [-4.335, 3.371, 18.749], [-5.345, 3.92, 19.893], [-7.567, 0.331, 21.001], [-0.638, 7.665, 23.378], [0.752, 5.222, 23.19], [-3.416, 7.67, 23.348], [-2.035, 5.221, 23.36], [-6.197, 7.672, 23.397], [-4.798, 5.228, 23.379], [-0.623, 4.419, 25.698], [0.751, 6.842, 25.701], [-3.413, 4.408, 25.701], [-2.027, 6.861, 25.694], [-6.208, 4.42, 25.707], [-4.801, 6.861, 25.706], [-0.637, 6.071, 28.052], [0.752, 3.623, 28.052], [-3.416, 6.071, 28.052], [-2.026, 3.623, 28.052], [-6.194, 6.071, 28.052], [-4.805, 3.623, 28.052], [-0.637, 7.703, 30.355], [0.752, 5.255, 30.355], [-3.416, 7.703, 30.355], [-2.026, 5.255, 30.355], [-6.194, 7.703, 30.355], [-4.805, 5.255, 30.355]]}, "notes_on_the_results": {"warnings": ["The face's reconstructions come from short searches, so the film or the bare face may prefer yet another.", "By PET-MAD's energies of known phases, these two would react, by 0.45 eV an atom. This is their contact before any new phase has grown."], "why_null": "Values of work_of_adhesion_J_per_m2, work_to_part_J_per_m2, work_to_part_before_sides_relax_J_per_m2, work_to_part_by_PET_MAD_J_per_m2, given_back_as_sides_relax_J_per_m2, contact_angle_degrees, first_layer_above_highest_ceramic_atom_angstrom, first_layer_to_nearest_ceramic_atom, electron_barrier_with_HSE06_edges_eV and barrier_range_over_the_middle_atoms_eV that aren't known to be sound are left out."}, "run_times": ["search of a film's placings with PET-MAD (72 atoms): 45 s on 16 vCPUs (AMD EPYC).", "r²SCAN+rVV10 relaxation of a slab, 5 runs (24 to 72 atoms): 33 to 277 s each on 16 vCPUs (Intel Xeon).", "r²SCAN+rVV10 single point of a bare slab, 2 runs (48 atoms): 33 to 37 s each on 16 vCPUs (Intel Xeon).", "r²SCAN+rVV10 single point of a bare film in the DFT code, 2 runs (24 atoms): 8 to 15 s each on 16 vCPUs (AMD EPYC, Intel Xeon).", "r²SCAN+rVV10 single point of a joined cell, 2 runs (72 atoms): 36 to 47 s each on 16 vCPUs (Intel Xeon).", "r²SCAN+rVV10 single point of a crystal (12 atoms): 40 s on 16 vCPUs (Intel Xeon).", "HSE06 single point of a crystal (12 atoms): 16 s on 16 vCPUs (Intel Xeon).", "search of a film's placings with PET-MAD (72 atoms): 93 s on 16 vCPUs (AMD EPYC).", "r²SCAN+rVV10 relaxation of a joined cell (72 atoms): 222 s on 16 vCPUs (Intel Xeon).", "r²SCAN+rVV10 relaxation of a bare slab, 2 runs (48 atoms): 69 to 78 s each on 16 vCPUs (Intel Xeon).", "r²SCAN+rVV10 relaxation of a bare film in the DFT code, 2 runs (24 atoms): 84 to 92 s each on 16 vCPUs (Intel Xeon)."]}